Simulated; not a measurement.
{"formula": "HfPd6Au2", "space_group": "C2/m", "property": "orbital make-up of the electronic states", "method": {"name": "r²SCAN, with Löwdin's projections of the states", "program": "our DFT code", "known_error": "In our tests on 61 crystals, our DFT code and VASP agreed within 0.05 eV on a centre and 1 point on a share nine times in ten, but another choice of orbitals often changes a share by 10 to 60% of itself, and typically moves a centre by 0.1 eV, or by 0.3 for an early metal's d and 0.7 for a metal's p."}, "notes": ["Our DFT code projects the states on free atoms' orbitals, made orthogonal by Löwdin's method, and our own script averages over energy, so counts and shares are approximate.", "A shell's centre is the mean energy of the middle 80% of its filled states, over all its element's atoms, and its marks are the means around their 10% and 90% points. Its count includes its share of the bonds, so a formally empty shell has one too.", "Energies are from the Fermi level, and states are counted down to −12 eV, or −17 for Hf 5d. A shell may have gaps between its marks, so its centre is a mean and needn't be a level. Weight in a distant band can pull a mark far out, and the centre too.", "Densities of states are of both spins, and are converged to about 5%, except beside narrow peaks and in dips. Those at the Fermi level are averaged over about 0.1 eV, so beside a steep edge they take in its tail.", "The rest of the states lies in shells that aren't named, such as most elements' outer s, or in no orbital, as between the atoms. Most metals' empty p shells aren't projected on, so their neighbours' counts and shares take in part of that weight.", "These states are calculated without spin–orbit coupling, which would split Au 5d and Hf 5d."], "structure": {"cell": {"a": 8.871, "b": 4.062, "c": 8.354, "beta": 108.09}, "sites": [["Hf", "2a", 0, 0, 0], ["Pd", "4i", 0.0044, 0, 0.3289], ["Pd", "4i", 0.3371, 0, 0.1115], ["Pd", "4i", 0.3376, 0, 0.4465], ["Au", "4i", 0.3267, 0, 0.7728]], "relaxed_in": "r²SCAN", "starting_structure": "a calculated one from the Alexandria database"}, "values": {"filled_shells": {"Hf 5d": {"electrons_per_atom": 2.7, "centre_eV": -3.5, "lower_mark_eV": -6.0, "upper_mark_eV": -1.0}, "Pd 4d": {"electrons_per_atom": 9.3, "centre_eV": -2.65, "lower_mark_eV": -5.0, "upper_mark_eV": -0.8}, "Au 5d": {"electrons_per_atom": 9.6, "centre_eV": -4.72, "lower_mark_eV": -5.8, "upper_mark_eV": -2.0}}, "states_at_the_fermi_level_per_eV_per_atom": 0.33, "mean_states_per_eV_per_atom_in_ranges_from_the_fermi_level": {"−1.5 to 0 eV": 1.17, "−0.3 to 0 eV": 0.44, "0 to 0.3 eV": 0.35, "0 to 1.5 eV": 0.38}, "shares_at_the_fermi_level_percent": {"Pd 4d": 57, "Hf 5d": 12, "Au 5d": 5, "the rest": 26}, "states_at_the_fermi_level_per_eV_per_atom_of_its_element": {"Hf 5d": 0.36, "Pd 4d": 0.28, "Au 5d": 0.078}}, "ground_state": {"method": "r²SCAN", "program": "our DFT code", "energy_above_hull_meV_per_atom": 28, "magnetic_order": "none"}, "notes_on_the_results": {"notes": ["Within 1.5 eV of the Fermi level the density of states, per eV and atom and averaged over about 0.1 eV, is highest (1.62) at −1.15 eV. Within 1.5 eV of the Fermi level it is lowest (0.28) at +1.15 eV.", "The remaining notes are on the crystal's structure and ground state.", "The crystal lies 28 meV per atom above another structure of this formula, one built by analogy with a form of ZrPd₆Au₂, in space group P4_2/mnm."]}, "run_times": {"this_property": ["Our DFT code, r²SCAN single point with density of states (9 atoms, 500 k-points, 2,916-point k-mesh for the density of states): 97 s on 16 vCPUs (Intel Xeon)."]}}